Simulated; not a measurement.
{"formula": "Bi10Te3", "space_group": "R-3m", "property": "orbital make-up of the electronic states", "method": {"name": "r²SCAN+rVV10, with Löwdin's projections of the states", "program": "our DFT code", "known_error": "In our tests on 61 crystals, our DFT code and VASP agreed within 0.05 eV on a centre and 1 point on a share nine times in ten, but another choice of orbitals often changes a share by 10 to 60% of itself, and typically moves a centre by 0.1 eV, or by 0.3 for an early metal's d and 0.7 for a metal's p."}, "notes": ["Our DFT code projects the states on free atoms' orbitals, made orthogonal by Löwdin's method, and our own script averages over energy, so counts and shares are approximate.", "A shell's centre is the mean energy of the middle 80% of its filled states, over all its element's atoms, and its marks are the means around their 10% and 90% points. Its count includes its share of the bonds, so a formally empty shell has one too.", "Energies are from the Fermi level, and states are counted down to −17 eV. A shell may have gaps between its marks, so its centre is a mean and needn't be a level. Weight in a distant band can pull a mark far out, and the centre too.", "Densities of states are of both spins, and are converged to about 5%, except beside narrow peaks and in dips. Those at the Fermi level are averaged over about 0.1 eV, so beside a steep edge they take in its tail.", "The rest of the states lies in shells that aren't named, such as most elements' outer s, or in no orbital, as between the atoms.", "These states are calculated without spin–orbit coupling, which would split Bi 6p and Te 5p."], "caution": "The crystal's structure or ground state is in some doubt; see the notes after the results.", "values": {"filled_shells": {"Bi 6s": {"electrons_per_atom": 1.9, "centre_eV": -11.01, "lower_mark_eV": -12.9, "upper_mark_eV": -6.5}, "Bi 6p": {"electrons_per_atom": 3.0, "centre_eV": -2.87, "lower_mark_eV": null, "upper_mark_eV": -1.0}, "Te 5s": {"electrons_per_atom": 1.9, "centre_eV": -11.61, "lower_mark_eV": -13.3, "upper_mark_eV": -8.2}, "Te 5p": {"electrons_per_atom": 4.3, "centre_eV": -3.17, "lower_mark_eV": -5.8, "upper_mark_eV": -1.5}}, "states_at_the_fermi_level_per_eV_per_atom": 0.056, "mean_states_per_eV_per_atom_in_ranges_from_the_fermi_level": {"−1.5 to 0 eV": 0.41, "−0.3 to 0 eV": 0.1, "0 to 0.3 eV": 0.12, "0 to 1.5 eV": 0.54}, "shares_at_the_fermi_level_percent": {"Bi 6p": 78, "Te 5p": 8, "Bi 6s": 8, "Te 5s": 4, "the rest": 3}, "states_at_the_fermi_level_per_eV_per_atom_of_its_element": {"Bi 6s": 0.006, "Bi 6p": 0.057, "Te 5s": 0.01, "Te 5p": 0.019}}, "structure": {"cell": {"a": 4.479, "c": 79.281}, "sites": [["Bi", "6c", 0, 0, 0.0784], ["Bi", "6c", 0, 0, 0.151], ["Bi", "6c", 0, 0, 0.2344], ["Bi", "6c", 0, 0, 0.3083], ["Bi", "6c", 0, 0, 0.4638], ["Te", "3a", 0, 0, 0], ["Te", "6c", 0, 0, 0.3795]], "relaxed_in": "r²SCAN+rVV10", "starting_structure": "a calculated one, made by putting other elements into a structure from the Materials Project or the Crystallography Open Database and relaxing it with the learned potential PET-OMat"}, "ground_state": {"method": "r²SCAN+rVV10", "program": "our DFT code", "energy_above_hull_meV_per_atom": 6, "magnetic_order": "none"}, "notes_on_the_results": {"notes": ["Part of Bi 6p lies far down, among the s bands, which pull its lower mark down to −7.6 eV, so that isn't given as a value.", "Within 1.5 eV of the Fermi level the density of states, per eV and atom and averaged over about 0.1 eV, is highest (0.83) at +0.80 eV. Within 1.5 eV of the Fermi level it is lowest (0.046) at +0.05 eV.", "The remaining notes are on the crystal's structure and ground state.", "The ground state's bands, in r²SCAN+rVV10, touch or overlap only slightly, and that functional can close a real gap."]}, "run_times": {"this_property": ["Our DFT code, r²SCAN+rVV10 single point with density of states (13 atoms, 8×8×8 k-mesh, 17×17×17 k-mesh for the density of states): 2.2 min on 16 vCPUs (AMD EPYC)."]}}